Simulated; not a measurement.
{"formula": "SrCeAg2F8", "space_group": "Pmmm", "property": "spin–orbit splittings at the band edges", "method": {"name": "r²SCAN with spin–orbit coupling", "program": "dft", "known_error": "In our tests on 11 semiconductors with no atom heavier than tellurium, r²SCAN's split-off energies were typically 5% under the measured ones (in Carrier and Wei, arXiv:cond-mat/0403409), while its gaps are usually too narrow, and its spin splittings have had only one test against measurement (Sakano et al., arXiv:1205.3005)."}, "notes": ["The bands, and so the gap, were made self-consistent with spin–orbit coupling, with no atom moved.", "The crystal has an inversion, which with time reversal keeps every level twofold, so no band's spins are split.", "Coordinates of k are in the reciprocal axes of the conventional cell.", "The remaining notes are on the crystal's structure and ground state.", "r²SCAN puts Cu's and Ag's filled d levels too high, so such a compound's gap is typically 1 to 2 eV too narrow, and can close."], "values": {"r²SCAN_gap_without_the_coupling_eV": 0.39, "r²SCAN_gap_with_the_coupling_eV": 0.28, "valence_top_at": "zone-boundary point k = (0.5, 0, 0)", "conduction_bottom_at": "zone-boundary point k = (0.5, 0.5, 0.5)", "valence_spin_splitting_meV": 0, "valence_spin_splitting_coefficient_α_eV_Å": 0, "conduction_spin_splitting_meV": 0, "conduction_spin_splitting_coefficient_α_eV_Å": 0}, "structure": {"cell": {"a": 3.988, "b": 5.766, "c": 8.021}, "sites": [["Ag", "2q", 0, 0, 0.2347], ["Sr", "1f", 0.5, 0.5, 0], ["Ce", "1h", 0.5, 0.5, 0.5], ["F", "2m", 0, 0.2568, 0], ["F", "2n", 0, 0.2822, 0.5], ["F", "4v", 0.5, 0.2716, 0.2768]], "relaxed_in": "r²SCAN", "starting_structure": "a calculated one from the Alexandria database"}, "ground_state": {"method": "r²SCAN", "program": "dft", "energy_above_hull_meV_per_atom": 25, "magnetic_order": "none"}, "notes_on_the_results": {"notes": ["Without the coupling, the conduction edge at the zone-boundary point k = (0.5, 0.5, 0) has three levels within 231 meV. With it, the second pair of levels there lies 174 meV higher than the first, and the third 275 meV higher. The closest fit to one threefold level has a split-off energy of 134 meV. That doesn't count as a value, since they may be unrelated f levels of Ce.", "Without the coupling, the valence edge isn't a threefold level that lies clear of the other bands, so it gets no split-off energy."]}, "run_times": {"this_property": ["r²SCAN+SOC single point with band energies (12 atoms, 90 k-points, with a search for the band edges over many further k-points): 10 s on 16 vCPUs (Intel Xeon)."]}}